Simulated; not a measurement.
{"formula": "NaCdAs", "space_group": "Pnma", "property": "point defect", "of": {"defect": "Na vacancy"}, "method": {"name": "HSE06 supercell at one k-point, with the atoms held where r²SCAN left them after a search in PBEsol, and corrected for its size", "program": "VASP 6.6.1, with our DFT code for the band gap and the permittivities, and pydefect 0.10.1 for the correction", "known_error": "This sort of defect wasn't checked systematically, but donors' levels deeper than 0.1 eV were 0.3 eV from measured ones on average, and anion vacancies' 0.5 eV; those tests had no host whose gap r²SCAN closes."}, "notes": ["A shallow level's depth isn't the hybrid's own, since the model takes its mass and permittivity from the study in r²SCAN."], "caution": "Some of these results are doubtful; see the notes after them.", "values": {"host_band_gap_eV": 0.23, "stable_charges": [0, -1], "transition_levels": [{"charges": "0/-1", "above_valence_band_eV": 0.02, "below_conduction_band_eV": 0.22, "kind": "shallow acceptor"}]}, "structure": {"cell": {"a": 7.549, "b": 4.461, "c": 8.071}, "sites": [["Na", "4c", 0.018, 0.25, 0.1741], ["Cd", "4c", 0.1507, 0.25, 0.5749], ["As", "4c", 0.2782, 0.25, 0.8912]], "relaxed_in": "r²SCAN", "starting_structure": "a measured one from the Crystallography Open Database"}, "ground_state": {"method": "r²SCAN", "program": "our DFT code", "energy_above_hull_meV_per_atom": 0, "magnetic_order": "none"}, "notes_on_the_results": {"notes": ["Charges from +1 to −1 were calculated, in a supercell of 48 atoms whose images lie 11.1 Å apart. There, at one mean-value k-point, away from Γ, VASP relaxed seven defect structures with PBEsol, and then, with r²SCAN, the best at each charge that the defect held. A relaxation stops, often at its first step in the second functional, once it is predicted to gain under 4 meV more in the first or 8 meV in the second, and that gain is counted. One that runs out of steps may have up to 50 meV left. The size correction (after Kumagai and Oba) uses a static permittivity of 22, from our DFT code's perturbation theory with r²SCAN. That functional gives this crystal a direct gap of only 0.09 eV, so the permittivity is a rough one, from a coarse k-mesh that avoids the points of high symmetry.", "VASP then ran HSE06 on two of the defect's structures and on the perfect cell, with the atoms held. Those are the states that were stable in r²SCAN or might become so, and the hybrid hasn't tested any other charge. The valence-band top is the perfect cell's highest level, moved by r²SCAN's step from its k-point to the true top, and the gap of 0.2 eV is HSE06's by our DFT code.", "As the Fermi level rises through the gap, the defect's charge goes from 0 to −1. (0/−1) is shallow: no deeper state of its hole was found, and a hydrogen-like model with a calculated band mass of 0.67 free-electron masses binds it by roughly 0.019 eV. No positive state was found to be stable in the gap.", "Counting from the valence-band top, the study from r²SCAN's energies, in the same gap, has (0/−1) shallow, about 0.019 eV from the valence-band top by a hydrogen-like model.", "At a charge of −1, its 5 nearest As (at first 3.01 to 3.23 Å away) move about 0.05 Å outwards, its 6 nearest Cd (at first 3.27 to 3.45 Å away) move about 0.1 Å inwards, and its 2 nearest Na (at first 3.60 Å away) move about 0.1 Å inwards.", "In HSE06 some of the charge is in a band at a charge of 0, so that state is left out.", "These further numbers aren't settled. A state at a charge of 0 isn't counted, since some of the charge is in a band. If it is counted, then by HSE06's own states, at 0 and −1, (0/−1) lies 0.05 eV above the valence-band top. The energy of so spread a hole depends on the cell. At its one k-point, the perfect crystal's highest filled level lies 0.19 eV below the valence-band top, and the hole gains up to 0.12 eV by exchange with itself.", "The remaining notes are on the crystal's structure and ground state.", "Learned potentials relaxed some other structures of this formula and put them higher, and DFT didn't calculate them, so one may still be lower.", "In r²SCAN, a gap as narrow as this crystal's is often half the real one, or less."]}, "run_times": {"this_property": ["Our DFT code, r²SCAN single point (12 atoms, 45 k-points): 13 s on 4 vCPUs (AMD EPYC).", "Our DFT code, HSE06 single point (12 atoms, 54 k-points): 41 s on 16 vCPUs (AMD EPYC).", "Our DFT code, HSE06 single point with band energies, 2 runs (12 atoms, 54 k-points, bands at 4 k-points): 80 to 98 s each on 16 vCPUs (AMD EPYC).", "Our DFT code, r²SCAN single point with band energies (12 atoms, 72 k-points, bands at 4 k-points): 19 s on 4 vCPUs (Intel Xeon).", "Our DFT code, r²SCAN DFPT permittivity and Born charges with their ground state (12 atoms, 45 k-points): 3.4 min on 16 vCPUs (AMD EPYC).", "Our DFT code, r²SCAN DFPT Γ-point phonons with their ground state (12 atoms, 45 k-points): 11 min on 16 vCPUs (AMD EPYC).", "pydefect, finite-size charge corrections, 7 runs: 2 to 3 s each on 4 vCPUs, summing to 15 s.", "Its runs, timed or not, include those on the perfect crystal, and the semilocal search for the defect's structures."]}}